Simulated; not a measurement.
{"formula": "Rb2MgHf2Se6", "space_group": "C2/m", "property": "band gap", "method": {"name": "HSE06, without phonons or spin–orbit coupling, but for the values that name the coupling", "program": "dft", "known_error": "In our tests on 150 semiconductors to which it gave 1 to 4 eV, HSE06 missed the measured gap by 0.3 eV on average, and was up to about 1 eV too narrow in ionic ones."}, "notes": ["The change that spin–orbit coupling makes to the gap is from HSE06 made self-consistent with it.", "In our tests on 16 gaps under 4 eV, HSE06 with the coupling was 0.2 eV narrower than measured on average, and it can be 1 eV narrower in an ionic crystal.", "Coordinates of k are in the reciprocal axes of the conventional cell."], "values": {"band_gap_eV": 2.15, "gap_type": "indirect", "valence_top_at": "Γ", "conduction_bottom_at": "zone-boundary point k = (0, 1, 0)", "least_direct_gap_eV": 2.65, "least_direct_gap_at": "zone-boundary point k = (0.5, 0.5, −0.5)", "band_gap_with_spin_orbit_eV": 1.97, "least_direct_gap_with_spin_orbit_eV": 2.53}, "structure": {"cell": {"a": 6.726, "b": 11.644, "c": 8.347, "beta": 105.14}, "sites": [["Rb", "4g", 0, 0.164, 0], ["Mg", "2c", 0, 0, 0.5], ["Hf", "4h", 0, 0.3331, 0.5], ["Se", "4i", 0.284, 0, 0.312], ["Se", "8j", 0.2317, 0.1697, 0.6867]], "relaxed_in": "r²SCAN+rVV10", "starting_structure": "a calculated one from the Alexandria database"}, "ground_state": {"method": "r²SCAN+rVV10", "program": "dft", "energy_above_hull_meV_per_atom": 0, "band_gap_eV": 1.71, "band_gap_with_spin_orbit_eV": 1.55, "magnetic_order": "none"}, "run_times": {"this_property": ["HSE06 single point with band energies, 2 runs (11 atoms): 20 s (30 k-points, bands at 5 k-points) and 20 s (12 k-points, bands at 1 k-point) on 16 vCPUs.", "HSE06+SOC single point with band energies (11 atoms, 12 k-points, bands at 1 k-point): 52 s on 32 vCPUs (Intel Xeon).", "Together these used 38 vCPU-minutes."]}}